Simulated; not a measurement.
{"formula": "KCeTe2", "space_group": "R-3m", "property": "band gap", "method": {"name": "HSE06, without phonons or spin–orbit coupling", "program": "dft", "known_error": "We have no test on such magnets, and in our tests on 44 magnetic insulators of 3d metals HSE06 missed the measured gap by 0.7 eV on average."}, "notes": ["Whether the gap is direct is judged in the zone of the magnetic cell, which is twice as large as the crystal's primitive cell and folds its bands.", "Spin–orbit coupling, which is left out, splits a partly filled f shell, and may change this gap markedly.", "The remaining notes are on the crystal's structure and ground state.", "r²SCAN leaves the 4f electron of trivalent Ce at the Fermi level, which can make an insulator a metal. A partly filled 4f shell has several states in r²SCAN, and a calculation can end in one that is up to 0.1 eV per atom above the lowest.", "r²SCAN+rVV10 can choose the wrong magnetic order, or give one to a crystal that really has none."], "structure": {"cell": {"a": 4.645, "c": 24.211}, "sites": [["K", "3a", 0, 0, 0], ["Ce", "3b", 0, 0, 0.5], ["Te", "6c", 0, 0, 0.2395]], "relaxed_in": "r²SCAN+rVV10", "starting_structure": "a calculated one from the Open Quantum Materials Database"}, "values": {"band_gap_eV": 2.24, "gap_type": "indirect", "least_direct_gap_eV": 2.38, "band_gap_with_spin_orbit_eV": null}, "ground_state": {"method": "r²SCAN+rVV10", "program": "dft", "energy_above_hull_meV_per_atom": 0, "band_gap_eV": 1.0, "band_gap_with_spin_orbit_eV": 0.93, "magnetic_order": "antiferromagnetic"}, "notes_on_the_results": {"notes": ["HSE06 with spin–orbit coupling isn't set up here for magnets. The change that the coupling makes in r²SCAN+rVV10 would leave a gap of 2.16 eV, but what it does to this partly filled shell there needn't hold in HSE06."]}, "run_times": {"this_property": ["HSE06 single point with band energies (8 atoms, 30 k-points, bands at 5 k-points, spin-polarised): 6.0 min on 16 vCPUs (Intel Xeon)."]}}